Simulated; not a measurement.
{"formula": "LaRhAuAl2", "space_group": "P4/nmm", "property": "orbital make-up of the electronic states", "method": {"name": "r²SCAN, with Löwdin's projections of the states", "program": "our DFT code", "known_error": "In our tests on 61 crystals, our DFT code and VASP agreed within 0.05 eV on a centre and 1 point on a share nine times in ten, but another choice of orbitals often changes a share by 10 to 60% of itself, and typically moves a centre by 0.1 eV, or by 0.3 for an early metal's d and 0.7 for a metal's p."}, "notes": ["Our DFT code projects the states on free atoms' orbitals, made orthogonal by Löwdin's method, and our own script averages over energy, so counts and shares are approximate.", "A shell's centre is the mean energy of the middle 80% of its filled states, over all its element's atoms, and its marks are the means around their 10% and 90% points. Its count includes its share of the bonds, so a formally empty shell has one too.", "Energies are from the Fermi level, and states are counted down to −12 eV, or −17 for La 5d and Al 3p. A shell may have gaps between its marks, so its centre is a mean and needn't be a level. Weight in a distant band can pull a mark far out, and the centre too.", "Densities of states are of both spins, and are converged to about 5%, except beside narrow peaks and in dips. Those at the Fermi level are averaged over about 0.1 eV, so beside a steep edge they take in its tail.", "The rest of the states lies in shells that aren't named, such as most elements' outer s, or in no orbital, as between the atoms. Most metals' empty p shells aren't projected on, so their neighbours' counts and shares take in part of that weight.", "The d shell of La is wide enough to take in part of the neighbours' states, so its weight in the filled states and at the Fermi level can be too high.", "The f shell of La is empty in the free atom, so its count is mixed in from other states, and its weight in the filled states and at the Fermi level depends much on the projection.", "These states are calculated without spin–orbit coupling, which would split Au 5d."], "values": {"filled_shells": {"La 5d": {"electrons_per_atom": 2.1, "centre_eV": -2.59, "lower_mark_eV": -6.4, "upper_mark_eV": -0.3}, "La 4f": {"electrons_per_atom": 0.2, "centre_eV": -1.95, "lower_mark_eV": -5.3, "upper_mark_eV": -0.2}, "Rh 4d": {"electrons_per_atom": 8.5, "centre_eV": -2.78, "lower_mark_eV": -4.3, "upper_mark_eV": -1.6}, "Au 5d": {"electrons_per_atom": 9.5, "centre_eV": -5.54, "lower_mark_eV": -6.5, "upper_mark_eV": -4.5}, "Al 3p": {"electrons_per_atom": 2.1, "centre_eV": -2.98, "lower_mark_eV": -6.6, "upper_mark_eV": -0.5}}, "states_at_the_fermi_level_per_eV_per_atom": 0.5, "mean_states_per_eV_per_atom_in_ranges_from_the_fermi_level": {"−1.5 to 0 eV": 0.47, "−0.3 to 0 eV": 0.4, "0 to 0.3 eV": 0.53, "0 to 1.5 eV": 0.5}, "shares_at_the_fermi_level_percent": {"Al 3p": 40, "La 5d": 31, "Rh 4d": 9, "Au 5d": 3, "La 4f": 3, "the rest": 13}, "states_at_the_fermi_level_per_eV_per_atom_of_its_element": {"La 5d": 0.78, "La 4f": 0.084, "Rh 4d": 0.23, "Au 5d": 0.086, "Al 3p": 0.5}}, "structure": {"origin_choice": 2, "cell": {"a": 4.38, "c": 10.297}, "sites": [["La", "2c", 0.25, 0.25, 0.239], ["Rh", "2a", 0.75, 0.25, 0], ["Au", "2c", 0.25, 0.25, 0.6374], ["Al", "2b", 0.75, 0.25, 0.5], ["Al", "2c", 0.25, 0.25, 0.8895]], "relaxed_in": "r²SCAN", "starting_structure": "a calculated one from the Open Quantum Materials Database"}, "ground_state": {"method": "r²SCAN", "program": "our DFT code", "energy_above_hull_meV_per_atom": 38, "magnetic_order": "none"}, "notes_on_the_results": {"notes": ["Within 1.5 eV of the Fermi level the density of states, per eV and atom and averaged over about 0.1 eV, is highest (0.62) at +0.65 eV. Within 1.5 eV of the Fermi level it is lowest (0.39) at −0.15 eV."]}, "run_times": {"this_property": ["Our DFT code, r²SCAN single point with density of states (10 atoms, 256 k-points, 1,575-point k-mesh for the density of states): 15 s on 16 vCPUs (AMD EPYC)."]}}